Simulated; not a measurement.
{"formula": "CoGa", "space_group": "Pm-3m", "property": "core-level shift in X-ray photoemission", "of": {"line": "Ga 2p", "reference": "gallium, in space group 64"}, "method": {"name": "r²SCAN without spin–orbit coupling, with a core electron lifted to the Fermi level on one atom in a supercell of 32 atoms, and the valence electrons relaxed (ΔSCF). Our own script subtracts the reference crystal's result", "program": "VASP 6.6.1", "known_error": "Our only tests on magnets were ten lines of Fe, Co, Ni, NiO, Co₃Sn₂S₂, CuBi₂O₄ and VN (to which r²SCAN gives moments), of which divalent Cu's lay 1.5 eV below the measured one, and the others from 0.7 below to 0.4 above, while in ionic oxides without moments most lines were about 1 eV too high."}, "notes": ["A positive shift is a higher binding energy than the reference's. The initial-state part is from the level's depth in the ground state, and the screening part is positive where the hole is screened less well than in the reference. Satellites, vibrations and surfaces are left out.", "The level's depth is from the crystal's own cell, and the screening part from two runs of the supercell with the same settings, with the hole and without. There the hole's atom is a species of its own, and the others may have softer PAW files.", "The reference was calculated at its measured structure.", "The remaining notes are on the crystal's structure and ground state.", "r²SCAN can give a metal moments that are too large, or that the real one lacks, and can choose the wrong order."], "caution": "The crystal's structure or ground state is in some doubt; see the notes after the results.", "values": {"binding_energy_from_the_fermi_level_eV": 1116.26, "binding_energy_shift_eV": -0.14, "initial_state_part_eV": -0.29, "screening_part_eV": 0.15, "counted_from": "the Fermi level", "reference_counted_from": "the Fermi level"}, "structure": {"cell": {"a": 2.856}, "sites": [["Co", "1a", 0, 0, 0], ["Ga", "1b", 0.5, 0.5, 0.5]], "relaxed_in": "r²SCAN", "starting_structure": "a measured one from the Crystallography Open Database"}, "ground_state": {"method": "r²SCAN", "program": "our DFT code", "energy_above_hull_meV_per_atom": 0, "magnetic_order": "antiferromagnetic"}, "notes_on_the_results": {"notes": ["The spins were started in the crystal's antiferromagnetic order. The reference, gallium, is calculated with no moments allowed, so any shift includes what the moments themselves do.", "The remaining notes are on the crystal's structure and ground state.", "In its magnetic order, a distortion strains the crystal by up to 1.9%, which is averaged out in the structure that is given."]}, "run_times": {"this_property": ["VASP, r²SCAN ground state with its core levels, 2 runs (4 atoms): 2.0 min (2,700 k-points) and 5.1 min (4,536 k-points, spin-polarised) on 16 vCPUs (AMD EPYC).", "VASP, r²SCAN ΔSCF core-level binding energy from a ground state and a core-hole run, 2 runs (32 atoms): 2.7 min (36 k-points) and 7.5 min (75 k-points, spin-polarised) on 16 vCPUs (AMD EPYC).", "Together these used 4.6 vCPU-hours.", "Its runs, timed or not, include those on its reference."]}}